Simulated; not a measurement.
{"formula": "Pd", "space_group": "Fm-3m", "property": "the elastic constants, and the bulk, shear and Young's moduli", "method": {"name": "small strains, starting from the crystal as relaxed in vdW-DF3-opt2", "program": "VASP 6.6.1", "run_in": "vdW-DF3-opt2", "as_run": ["VASP strained the relaxed crystal, in vdW-DF3-opt2."], "in_general": "The cell is strained slightly along each independent direction, its atoms are relaxed, and the elastic constants are read from the stresses, in the ground state's own method and magnetic order. The moduli are Hill's means for a dense polycrystal at 0 K. They say how a perfect crystal gives at first, and nothing of when it yields or breaks. Our DFT code, VASP or ABINIT gives the forces and stresses, and our own scripts fit the constants to them. Outside our DFT code they also relax the atoms, and they correct VASP's stress for its cutoff."}, "notes": ["VASP strained the relaxed crystal, in vdW-DF3-opt2."], "values": {"bulk_modulus_in_GPa": 183, "shear_modulus_in_GPa": 48, "Young's_modulus_in_GPa": 132}, "structure": {"cell": {"a": 3.909}, "sites": [["Pd", "4a", 0, 0, 0]], "relaxed_in": "vdW-DF3-opt2", "starting_structure": "a measured one from the Crystallography Open Database"}, "notes_on_the_results": {"notes": ["Elastic constants in GPa (atoms relaxed under strains of about 2%): C₁₁ = 218, C₁₂ = 166, C₄₄ = 71.6.", "A polycrystal, by Hill's mean: bulk modulus 183 GPa, shear modulus 47.8 GPa, Young's modulus 132 GPa, Poisson's ratio 0.38."]}, "run_times": {"this_calculation": ["The learned potential PET-OMat, finite-difference Hessian to precondition DFT's relaxation, 3 runs (1 atom): 1 s each on 4 vCPUs (AMD EPYC), summing to 3 s.", "VASP, vdW-DF3-opt2 relaxation in a fixed cell for the elastic constants, 3 runs (1 atom, 29×29×29 k-mesh, spin-polarised, 1 step): 46 s to 4.0 min each on 16 vCPUs, summing to 7.8 min.", "Together these used 2.1 vCPU-hours."]}}